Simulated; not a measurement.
{"material": "amorphous SiO₂/largely crystalline HfO₂ with an oxide layer of 50% Al and 50% Bi", "family": "dipole layers between amorphous silica and largely crystalline hafnia", "design": {"dopant": "Bi", "codopant": "Al", "share": 50}, "added_cations_1e14_per_cm2": {"Al": 3.63, "Bi": 3.63}, "method": "Learned potentials made this structure. NEP89 quenched the two films, and PET-MAD relaxed them, and then, with every mass set to 25 u, melted the middle of the stack at 5000 K, held it at 3200 K for 4.5 ps, cooled it to 1400 K in 9 ps and then to 100 K, and relaxed it. r²SCAN at 500 eV (PAW, Γ point, dipole correction) then relaxed it for up to 12 steps, towards 0.12 eV/Å. Atoms tagged 0 stayed where the potentials put them, and those tagged 2 moved as one body. The undoped stacks' and crystalline oxides' values were calculated beforehand in the DFT code, with the same PAW files. A threshold shift is the vacuum step of a blank, which is the same stack with a layer of HfO₂, less this stack's.", "check_against_measurements": "This method missed its check: for six elements, differences between mean shifts were 0.32 V off, where 0.25 was allowed and predicting no change gives 0.44. That supports a large change's direction, and not its size. The other quantities are unchecked. Measured with Al alone, in other stacks: +40 mV for each 10¹⁴/cm² (Suarez-Segovia et al., IEEE Electron Device Letters), and +0.12 V for 0.56 nm of its oxide (Zheng et al., IEEE Transactions on Electron Devices, 2022). No measured shift was compared for Bi.", "limits": "There is no silicon channel, gate metal or fixed charge, and the layer was put at the interface by hand. The potentials have no explicit long-range electrostatics. PET-MAD's energies favour large dipoles more than r²SCAN's do, so it probably exaggerates differences between layers. The slab's free faces can set its gap. The melt's height is fixed by an assumed volume for each oxide, which the added thickness mostly repeats.", "note": "This is one small glass. Its step scatters from glass to glass by 0.6 to 1.2 V, depending on the layer, so only the mean of many is a prediction. A state's shares are as the DFT code divides it among the atoms, and another division would give other shares.", "zero_of_the_shifts": "The blank only adds HfO₂ to HfO₂, which should shift nothing, yet its vacuum step lies 0.26 ± 0.05 V from that of the stack with no layer, for an unknown cause. So the zero of these shifts is unsure by about that much, and those from the blank were mostly more negative than the measured ones.", "threshold_shift_of_all_cells_V": {"mean": -0.333, "standard_error": 0.073, "cells": 126, "mean_from_the_stack_with_no_layer": -0.07}, "r2SCAN": {"vacuum_step_hafnia_less_silica_eV": -1.079, "slab_gap_eV": 3.823, "highest_filled_state_shares": {"O": 0.92, "Si": 0.0, "Hf": 0.02, "Bi": 0.04, "Al": 0.01}, "lowest_empty_state_shares": {"O": 0.43, "Si": 0.0, "Hf": 0.07, "Bi": 0.48, "Al": 0.0}, "threshold_shift_V": -0.216, "largest_force_left_eV_per_angstrom": 0.113, "dopants": {"Al": {"effective_coordination_number": 3.96, "oxygen_bond_angstrom": 1.763, "share_of_its_oxygens_on_Si": 0.46, "share_of_its_oxygens_on_Hf": 0.31}, "Bi": {"effective_coordination_number": 3.65, "oxygen_bond_angstrom": 2.204, "share_of_its_oxygens_on_Si": 0.2, "share_of_its_oxygens_on_Hf": 0.67}}, "Si_O_Si_bridges": 43, "oxygens_on_one_Si": 10, "O_O_bonds": 0}, "structure_from_the_learned_potentials": {"cell_angstrom": [10.5, 10.5, 29.0], "elements": "O O Si O O O O Si O O O Si O O O Si O Si Si O O O O O O O Si O Si Si O O O Si O O Si O Si O Si O O O O Si O O Si O Si O O O O Si O O Si O O Si Si O O Si Si O Si Si O O O O Hf O O O O O O O O O Hf Hf O Hf Hf O O Hf O Hf O O O Hf O Hf Hf O O O O O O Hf Hf O O O Hf Hf O O Hf O Hf O O Hf O O O Hf O O O O Hf Hf O Hf O O O Hf O O O O Hf Hf Bi O Bi O Al O O O O Bi O O O Al O Bi Al O Al O", "tags": "10001001100001100100101100100110101011111001100111110011100001001111001122121112221222121112211211212121222122111212121122221221111222112111212111111111111111111111", "positions_angstrom": [[6.47, 9.101, 9.889], [10.329, 9.98, 5.425], [3.38, 1.358, 6.128], [6.757, 5.049, 8.322], [0.798, 9.382, 9.902], [6.169, 8.656, 5.624], [4.841, 9.188, 7.807], [2.056, 5.725, 12.158], [4.896, 5.881, 14.998], [3.032, 5.545, 5.199], [8.821, 7.913, 5.501], [7.364, 7.682, 6.168], [7.902, 3.769, 6.353], [8.089, 7.072, 10.112], [3.168, 2.173, 10.481], [0.332, 0.782, 6.243], [10.494, 8.426, 7.533], [4.125, 2.072, 9.175], [10.331, 9.633, 8.622], [9.469, 2.91, 8.349], [9.003, 4.615, 10.295], [4.723, 3.605, 8.949], [2.472, 6.721, 10.942], [5.043, 0.744, 9.574], [10.488, 4.592, 6.644], [1.016, 7.548, 5.234], [10.102, 3.653, 9.648], [3.54, 8.05, 5.862], [9.413, 3.357, 6.788], [4.009, 7.184, 10.702], [9.545, 2.381, 13.145], [0.295, 0.471, 7.846], [0.078, 2.546, 10.691], [10.304, 8.426, 5.903], [4.772, 7.077, 12.121], [1.853, 0.997, 5.807], [0.711, 9.398, 11.537], [4.645, 6.223, 9.541], [3.022, 2.74, 12.024], [9.465, 1.212, 15.73], [0.138, 1.823, 12.151], [9.912, 2.078, 5.921], [6.963, 6.157, 5.864], [6.49, 4.946, 10.823], [0.854, 4.575, 9.119], [3.625, 4.202, 5.966], [1.872, 6.428, 7.365], [2.174, 9.408, 12.214], [7.746, 8.37, 9.245], [3.998, 8.764, 10.211], [5.598, 4.908, 9.446], [10.4, 0.228, 11.969], [3.558, 1.579, 7.735], [3.666, 2.724, 5.276], [3.04, 4.323, 16.265], [5.065, 9.633, 9.323], [4.297, 2.344, 12.926], [4.324, 0.111, 5.661], [2.386, 6.914, 5.881], [5.187, 4.408, 6.333], [7.48, 7.823, 7.767], [9.92, 6.707, 12.723], [4.714, 9.126, 6.205], [2.556, 3.998, 7.189], [10.303, 8.122, 12.041], [7.961, 5.66, 10.894], [4.604, 4.685, 16.037], [1.692, 2.051, 12.647], [6.7, 4.818, 6.71], [1.29, 4.928, 7.601], [8.426, 6.099, 12.403], [8.826, 9.57, 9.188], [6.378, 5.788, 23.736], [1.128, 8.542, 21.976], [2.476, 3.005, 17.712], [1.12, 5.815, 21.784], [4.751, 7.642, 19.326], [0.926, 4.042, 18.266], [5.403, 3.319, 15.636], [4.632, 8.544, 21.964], [4.63, 0.569, 21.779], [6.378, 0.538, 23.732], [1.108, 1.835, 16.897], [2.876, 5.79, 23.73], [9.881, 9.662, 22.273], [8.126, 1.825, 23.369], [2.913, 4.61, 20.167], [8.127, 7.074, 23.366], [1.026, 0.663, 19.73], [1.744, 10.076, 15.022], [4.432, 10.131, 18.138], [4.628, 1.827, 23.362], [4.627, 3.293, 21.973], [4.496, 0.931, 19.614], [6.366, 4.711, 19.908], [9.878, 8.227, 23.801], [1.149, 7.773, 19.504], [8.156, 0.765, 19.499], [6.376, 8.23, 23.788], [4.466, 5.696, 19.459], [4.628, 7.079, 23.357], [9.956, 6.366, 18.461], [6.376, 2.979, 23.797], [6.374, 1.94, 19.793], [1.124, 3.29, 21.973], [9.875, 5.785, 23.736], [8.134, 8.539, 21.975], [0.361, 10.381, 16.26], [9.873, 4.409, 22.266], [9.874, 2.977, 23.793], [7.926, 7.556, 19.205], [9.968, 1.804, 19.126], [8.318, 5.644, 19.557], [2.874, 4.41, 22.266], [9.832, 9.872, 20.189], [2.881, 8.229, 23.787], [2.922, 8.46, 18.632], [9.881, 0.537, 23.745], [9.719, 2.897, 17.185], [4.135, 8.589, 14.223], [2.875, 2.978, 23.793], [2.881, 9.662, 22.262], [8.133, 0.563, 21.788], [4.629, 5.814, 21.78], [9.886, 4.643, 20.254], [1.126, 1.826, 23.365], [2.882, 0.538, 23.73], [4.285, 0.535, 14.852], [1.085, 9.931, 18.141], [6.427, 9.935, 19.994], [6.383, 3.268, 18.246], [6.378, 4.411, 22.267], [8.124, 3.286, 21.973], [1.125, 7.076, 23.365], [8.385, 3.431, 15.499], [10.305, 4.872, 16.145], [8.125, 5.814, 21.784], [1.121, 5.675, 19.555], [8.43, 9.893, 18.052], [2.584, 1.875, 19.488], [1.123, 0.567, 21.784], [10.291, 8.368, 16.576], [6.384, 9.662, 22.262], [9.86, 8.402, 18.606], [1.108, 6.611, 15.794], [3.063, 8.408, 16.677], [8.366, 5.464, 15.706], [0.456, 5.569, 12.179], [5.273, 1.989, 14.434], [6.869, 1.488, 14.058], [8.09, 4.559, 17.836], [2.836, 4.338, 11.92], [4.508, 2.514, 18.159], [6.335, 8.783, 18.211], [7.89, 2.03, 17.806], [2.797, 6.325, 18.405], [9.972, 6.793, 14.337], [8.454, 2.003, 14.442], [2.87, 9.918, 20.18], [4.081, 10.097, 12.696], [3.383, 9.629, 15.485], [2.497, 6.332, 13.612], [4.185, 6.89, 13.777], [5.235, 5.06, 17.562]]}, "structure_after_r2SCAN": {"cell_angstrom": [10.5, 10.5, 29.0], "elements": "O O Si O O O O Si O O O Si O O O Si O Si Si O O O O O O O Si O Si Si O O O Si O O Si O Si O Si O O O O Si O O Si O Si O O O O Si O O Si O O Si Si O O Si Si O Si Si O O O O Hf O O O O O O O O O Hf Hf O Hf Hf O O Hf O Hf O O O Hf O Hf Hf O O O O O O Hf Hf O O O Hf Hf O O Hf O Hf O O Hf O O O Hf O O O O Hf Hf O Hf O O O Hf O O O O Hf Hf Bi O Bi O Al O O O O Bi O O O Al O Bi Al O Al O", "tags": "10001001100001100100101100100110101011111001100111110011100001001111001122121112221222121112211211212121222122111212121122221221111222112111212111111111111111111111", "positions_angstrom": [[6.455, 9.159, 9.867], [10.329, 9.98, 5.425], [3.38, 1.358, 6.128], [6.757, 5.049, 8.322], [0.809, 9.4, 9.886], [6.169, 8.656, 5.624], [4.841, 9.188, 7.807], [1.979, 5.766, 12.12], [4.736, 5.948, 14.94], [3.032, 5.545, 5.199], [8.821, 7.913, 5.501], [7.364, 7.682, 6.168], [7.902, 3.769, 6.353], [8.038, 7.112, 10.118], [3.037, 2.229, 10.417], [0.332, 0.782, 6.243], [10.494, 8.426, 7.533], [4.072, 2.093, 9.18], [10.331, 9.633, 8.622], [9.469, 2.91, 8.349], [8.974, 4.67, 10.241], [4.723, 3.605, 8.949], [2.419, 6.741, 10.894], [4.961, 0.757, 9.614], [10.488, 4.592, 6.644], [1.016, 7.548, 5.234], [10.074, 3.685, 9.636], [3.54, 8.05, 5.862], [9.413, 3.357, 6.788], [3.962, 7.193, 10.678], [9.351, 2.359, 13.056], [0.295, 0.471, 7.846], [-0.002, 2.565, 10.673], [10.304, 8.426, 5.903], [4.7, 7.104, 12.109], [1.853, 0.997, 5.807], [0.705, 9.437, 11.516], [4.63, 6.229, 9.531], [2.879, 2.777, 11.965], [9.183, 1.29, 15.636], [0.018, 1.838, 12.123], [9.912, 2.078, 5.921], [6.963, 6.157, 5.864], [6.464, 4.952, 10.821], [0.847, 4.582, 9.117], [3.625, 4.202, 5.966], [1.872, 6.428, 7.365], [2.166, 9.506, 12.186], [7.723, 8.404, 9.235], [3.972, 8.765, 10.186], [5.585, 4.914, 9.44], [10.343, 0.24, 11.932], [3.558, 1.579, 7.735], [3.666, 2.724, 5.276], [2.747, 4.392, 16.086], [5.031, 9.653, 9.322], [4.17, 2.342, 12.823], [4.324, 0.111, 5.661], [2.386, 6.914, 5.881], [5.187, 4.408, 6.333], [7.48, 7.823, 7.767], [9.87, 6.746, 12.674], [4.714, 9.126, 6.205], [2.556, 3.998, 7.189], [10.309, 8.143, 11.992], [7.924, 5.688, 10.869], [4.321, 4.748, 15.928], [1.552, 2.136, 12.632], [6.7, 4.818, 6.71], [1.29, 4.928, 7.601], [8.376, 6.122, 12.377], [8.824, 9.582, 9.179], [6.018, 5.911, 23.566], [0.768, 8.665, 21.805], [2.162, 3.119, 17.606], [0.759, 5.937, 21.614], [4.415, 7.753, 19.16], [0.602, 4.154, 18.118], [5.156, 3.39, 15.556], [4.272, 8.667, 21.793], [4.27, 0.692, 21.608], [6.018, 0.661, 23.561], [0.825, 1.92, 16.804], [2.515, 5.912, 23.56], [9.52, 9.785, 22.103], [7.766, 1.948, 23.198], [2.561, 4.706, 19.99], [7.766, 7.197, 23.195], [0.692, 0.783, 19.566], [1.503, 10.221, 14.885], [4.072, 10.205, 17.938], [4.268, 1.95, 23.192], [4.266, 3.416, 21.803], [4.164, 1.0, 19.434], [6.02, 4.819, 19.764], [9.517, 8.35, 23.63], [0.789, 7.871, 19.352], [7.816, 0.881, 19.343], [6.015, 8.352, 23.617], [4.121, 5.815, 19.334], [4.267, 7.202, 23.187], [9.601, 6.473, 18.284], [6.015, 3.102, 23.627], [6.028, 2.045, 19.651], [0.763, 3.413, 21.802], [9.515, 5.908, 23.566], [7.774, 8.662, 21.805], [0.107, 10.468, 16.107], [9.513, 4.532, 22.095], [9.514, 3.1, 23.623], [7.581, 7.676, 19.051], [9.634, 1.925, 18.988], [7.952, 5.76, 19.381], [2.514, 4.533, 22.095], [9.493, 9.99, 20.015], [2.521, 8.352, 23.616], [2.564, 8.562, 18.466], [9.521, 0.66, 23.574], [9.422, 2.985, 17.042], [4.015, 8.674, 14.196], [2.515, 3.101, 23.622], [2.52, 9.784, 22.092], [7.773, 0.686, 21.617], [4.269, 5.937, 21.61], [9.514, 4.757, 20.077], [0.766, 1.948, 23.194], [2.522, 0.66, 23.559], [4.056, 0.612, 14.766], [0.78, 10.028, 17.996], [6.051, 10.051, 19.811], [6.032, 3.355, 18.108], [6.018, 4.533, 22.097], [7.764, 3.409, 21.803], [0.764, 7.199, 23.194], [8.073, 3.486, 15.327], [9.986, 4.897, 16.015], [7.765, 5.936, 21.614], [0.758, 5.786, 19.411], [8.061, 10.0, 17.902], [2.263, 1.982, 19.357], [0.763, 0.69, 21.614], [10.011, 8.47, 16.442], [6.024, 9.785, 22.092], [9.518, 8.512, 18.436], [0.855, 6.631, 15.79], [2.675, 8.47, 16.511], [8.064, 5.514, 15.528], [0.381, 5.583, 12.137], [5.065, 2.05, 14.374], [6.628, 1.475, 13.966], [7.694, 4.706, 17.637], [2.768, 4.382, 11.905], [4.186, 2.542, 17.97], [6.004, 8.874, 18.04], [7.574, 2.16, 17.677], [2.447, 6.439, 18.263], [9.856, 6.876, 14.273], [8.204, 2.038, 14.318], [2.53, 10.016, 20.011], [4.086, 10.174, 12.659], [3.117, 9.712, 15.369], [2.372, 6.418, 13.563], [4.042, 6.984, 13.738], [4.865, 5.123, 17.47]]}, "run_times": ["melt and quench of 2 cells with the learned potential PET-MAD, 64 runs (164 atoms): 3,528 to 5,524 s each on 4 vCPUs (AMD EPYC).", "r²SCAN relaxation, 128 runs (164 atoms): 132 to 892 s each on 16 vCPUs (AMD EPYC, Intel Xeon).", "HSE06 single point, 4 runs (164 atoms): 434 to 742 s each on 16 vCPUs (AMD EPYC, Intel Xeon)."]}